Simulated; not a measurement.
{"formula": "Ni2TeO6", "space_group": "P4_2/mnm", "property": "relaxed structure and formation energy", "method": {"name": "r²SCAN+U (U = 2.4 eV on Ni)", "program": "dft", "known_error": "On oxides and halides with a U in our tests, it missed measured formation enthalpies by 0.03 eV per atom and volumes by 1% on average. Its competing phases and elements may have used any of our builds. Put on one zero, their energies agreed within 0.13 meV per atom in nine of ten, but about one magnetic run in fifty ended in another state."}, "notes": ["A learned potential took the relaxation's first steps, and DFT finished it. No distortion of lower symmetry was looked for, except any that an order of spins or orbitals brings, so the crystal may be unstable against one.", "The values with spin–orbit coupling rest on a further run, with no atom moved and the spins started along c. All the others leave it out.", "The hull is built from a list of measured and predicted phases of these elements, in the same method. Most of those were relaxed by a learned potential and then loosely by DFT, which in a few left the potential's cell as it was.", "The energies of the metals with a U, and of O₂, F₂ and Cl₂, each have a shift that is fitted to measured formation enthalpies.", "A label such as O1 counts that element's sites, in the structure's order.", "The formation energy is relative to Ni's fitted energy, trigonal Te and O₂'s fitted energy.", "Our list of phases has no other structure of this formula, so none was compared.", "r²SCAN+U can choose the wrong magnetic order, or give one to a crystal that really has none."], "caution": "Some of these results are doubtful; see the notes after them.", "structure": {"cell": {"a": 4.527, "c": 8.891}, "sites": [["Ni", "4e", 0, 0, 0.3334], ["Te", "2a", 0, 0, 0], ["O", "4f", 0.3047, 0.3047, 0], ["O", "8j", 0.3086, 0.3086, 0.3329]], "relaxed_in": "r²SCAN+U (U = 2.4 eV on Ni)", "before_relaxation": {"source": "a guess, made by putting other elements into another crystal's structure, and relaxing or resizing it with learned potentials", "space_group": "P4_2/mnm", "cell": {"a": 4.509, "c": 8.833}, "sites": [["Ni", "4e", 0, 0, 0.3331], ["Te", "2a", 0, 0, 0], ["O", "4f", 0.3072, 0.3072, 0], ["O", "8j", 0.3069, 0.3069, 0.3321]]}}, "values": {"formation_energy_eV_per_atom": -1.039, "energy_above_hull_meV_per_atom": 69, "band_gap_eV": 0.0, "states_at_fermi_level_per_eV_per_atom": 0.17, "unenhanced_sommerfeld_coefficient_mJ_per_K2_per_mol_of_atoms": 0.4, "density_g_per_cm3": 6.22, "volume_Å3_per_atom": 10.12, "magnetic_order": "ferromagnetic", "kind_of_order_is_decided_in_this_method": false, "net_moment_μB_per_formula_unit": 2.0, "formation_energy_with_spin_orbit_eV_per_atom": -1.032, "band_gap_with_spin_orbit_eV": 0.0, "states_at_fermi_level_with_spin_orbit_per_eV_per_atom": 0.17, "dimensions_of_bonding": 3, "is_polar": false, "nearest_neighbours_Å": {"Ni–O": 1.92, "Te–O": 1.93}, "neighbours": {"Ni": "6 O (2 at 1.92, 2 at 1.94 and 2 at 1.98 Å) [NiO₆ octahedron, angles 79 to 100°]", "Te": "6 O (4 at 1.93 and 2 at 1.95 Å) [TeO₆ octahedron, angles 79 to 101°]", "O1": "2 Ni at 1.94 Å and 1 Te at 1.95 Å", "O2": "2 Ni at 1.92 and 1.98 Å and 1 Te at 1.93 Å"}, "shortest_distances_of_other_pairs_Å": {"Ni–Ni": 2.96}, "lowest_mixture_of_other_formulas": [{"formula": "Ni3TeO6", "space_group": "R3", "share_of_atoms": 0.556, "formation_energy_eV_per_atom": -1.263, "structure_is_from": "the Materials Project"}, {"formula": "NiTeO4", "space_group": "P2_1/c", "share_of_atoms": 0.333, "formation_energy_eV_per_atom": -1.219, "structure_is_from": "the Materials Project"}, {"formula": "O2", "share_of_atoms": 0.111}], "energy_above_that_mixture_meV_per_atom": 69}, "notes_on_the_results": {"notes": ["The states at the Fermi level are averaged over about 0.1 eV. Its bands overlap so little that this average may be what gives it most of them, so they and the Sommerfeld coefficient are only rough.", "Through its 6 O, Ni shares edges with 1 Ni and 1 Te, and corners with 4 Ni (Ni–O–Ni 130°) and 4 Te. Through its 6 O, Te shares edges with 2 Ni, and corners with 8 Ni.", "The relaxed crystal is itself among the listed phases, one built by analogy with a form of Fe₂TeO₆.", "The magnetic order is undecided, since the lowest states are too close to rank with confidence.", "Occupations of the d shells' natural orbitals, out of 1 for each spin, with U = 2.4 eV on Ni: Ni, majority 1.00, 0.99 × 2, 0.90, 0.79 and minority 1.00 × 2, 0.99, 0.25, 0.21.", "The electrons with a U may settle in several states, and this is the lowest that a search found in this cell.", "It has no gap, as the valence and conduction bands overlap, by at least 0.20 eV.", "With spin–orbit coupling it has no gap, as the valence and conduction bands, of both spins together, overlap by at least 0.19 eV. Without it there is none, as they overlap by at least 0.20 eV. The two overlaps come from different k-points, so a change in them needn't all be the coupling's.", "The crystal comes out as a metal with its U, which suits insulators: a U favours moments, and an order of charges or orbitals that would open a gap can be missed."]}, "run_times": {"relaxation_and_ground_state": ["The learned potential PET-OMat, first guess at the structure, which DFT may not use (18 atoms): 9 s on 4 vCPUs (AMD EPYC).", "r²SCAN+U single point, 13 runs (18 atoms): from 11 s (100 k-points, light settings) to 75 s (192 k-points, spin-polarised) on 4 vCPUs (Intel Xeon), summing to 5.0 min.", "r²SCAN+U single point, 11 runs (spin-polarised): from 12 s (36 atoms, 64 k-points, light settings) to 34 s (72 atoms, 32 k-points, light settings) on 16 vCPUs, summing to 3.4 min.", "r²SCAN+U search for the lowest filling of the orbitals, 2 runs (18 atoms, 18 k-points, spin-polarised, light settings): 18 to 19 s each on 4 vCPUs (Intel Xeon).", "r²SCAN+U relaxation, 7 runs (spin-polarised): from 14 s (18 atoms, 192 k-points, 6 steps) to 1.9 min (72 atoms, 48 k-points, 7 steps) on 16 vCPUs, summing to 6.0 min.", "r²SCAN+U single point with band energies, 4 runs (18 atoms, 486 k-points, spin-polarised): from 14 s (bands at 22 k-points) to 38 s (bands at 370 k-points) on 16 vCPUs (AMD EPYC), summing to 91 s.", "r²SCAN+U single point with density of states (18 atoms, 128 k-points, 1,024-point k-mesh for the density of states, spin-polarised): 13 s on 16 vCPUs (AMD EPYC).", "r²SCAN+U+SOC single point with density of states (18 atoms, 128 k-points, 1,024-point k-mesh for the density of states): 39 s on 16 vCPUs (AMD EPYC).", "r²SCAN+U+SOC single point with band energies (18 atoms, 128 k-points, bands at 20 k-points): 36 s on 16 vCPUs (AMD EPYC).", "Together these used 3.7 vCPU-hours."]}}